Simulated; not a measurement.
{"formula": "AgCl", "space_group": "Fm-3m", "property": "the elastic constants, and the bulk, shear and Young's moduli", "method": {"name": "small strains, starting from the crystal as relaxed in revTPSS", "program": "VASP 6.6.1", "run_in": "revTPSS", "as_run": ["VASP strained the relaxed crystal, in revTPSS."], "in_general": "The cell is strained slightly along each independent direction, its atoms are relaxed, and the elastic constants are read from the stresses, in the ground state's own method and magnetic order. The moduli are Hill's means for a dense polycrystal at 0 K. They say how a perfect crystal gives at first, and nothing of when it yields or breaks. Our DFT code, VASP or ABINIT gives the forces and stresses, and our own scripts fit the constants to them. Outside our DFT code they also relax the atoms, and they correct VASP's stress for its cutoff."}, "notes": ["VASP strained the relaxed crystal, in revTPSS."], "caution": "Some of these results are doubtful; see the notes after them.", "values": {"bulk_modulus_in_GPa": 50, "shear_modulus_in_GPa": 6, "Young's_modulus_in_GPa": 16}, "structure": {"cell": {"a": 5.527}, "sites": [["Ag", "4a", 0, 0, 0], ["Cl", "4b", 0.5, 0.5, 0.5]], "relaxed_in": "revTPSS", "starting_structure": "a measured one from the Crystallography Open Database"}, "notes_on_the_results": {"notes": ["Elastic constants in GPa (atoms relaxed under strains of about 1%): C₁₁ = 71.1, C₁₂ = 38.8, C₄₄ = 2.3.", "A polycrystal, by Hill's mean: bulk modulus 49.6 GPa, shear modulus 5.6 GPa, Young's modulus 16.3 GPa, Poisson's ratio 0.45. The crystal is so anisotropic that the mean is only a rough guide, since Reuss's and Voigt's bounds put the shear modulus between 3.5 and 7.8 GPa."]}, "run_times": {"this_calculation": ["The learned potential PET-OMat, finite-difference Hessian to precondition DFT's relaxation, 2 runs (2 atoms): 1 s each on 4 vCPUs (AMD EPYC).", "VASP, revTPSS relaxation in a fixed cell for the elastic constants, 2 runs (2 atoms, 11×11×11 k-mesh, 1 step): 29 to 42 s each on 16 vCPUs (AMD EPYC).", "Together these used 19 vCPU-minutes."]}}